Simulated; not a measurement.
{"formula": "YMg11Zn", "space_group": "C2/m", "property": "Bader charges", "method": {"name": "r²SCAN, with Bader's analysis of the density", "program": "our DFT code", "known_error": "In our tests on over 100 crystals, our DFT code's and VASP's mean charges of an element differed by 0.01 e in the median, and by about 0.3 e at most, in perchlorates, where our DFT code's match a calculation with all the electrons."}, "notes": ["Sites are numbered by element in the order of the structure's list, and are given only where an element's atoms differ by 0.05 e or more.", "A Bader charge is not an oxidation state: in a salt it's usually smaller, and in an alloy it also counts how the atoms share the space.", "Our own script averages the atoms' charges, and gives any maximum of the density on a bond between two like atoms of a non-metal or metalloid to those atoms.", "Electrons between the atoms, as in an electride, count as an atom's unless the density has a maximum there."], "values": {"mean_charges_e": {"Y": 1.34, "Mg": 0.75, "Zn": -4.99}, "charges_of_unlike_sites_e": {"Mg1": 0.73, "Mg2": 0.76, "Mg3": 0.81, "Mg4": 0.69}, "mean_basin_volumes_Å3": {"Y": 22.8, "Mg": 14.8, "Zn": 63.6}, "electrons_outside_the_atoms_per_formula_unit": 4.58}, "structure": {"cell": {"a": 5.727, "b": 14.347, "c": 7.638, "beta": 111.05}, "sites": [["Y", "2a", 0, 0, 0], ["Mg", "2c", 0, 0, 0.5], ["Mg", "4e", 0.25, 0.25, 0], ["Mg", "8j", 0.1001, 0.3966, 0.2157], ["Mg", "8j", 0.18, 0.1724, 0.3556], ["Zn", "2d", 0, 0.5, 0.5]], "relaxed_in": "r²SCAN", "starting_structure": "a calculated one from the Alexandria database"}, "ground_state": {"method": "r²SCAN", "program": "our DFT code", "energy_above_hull_meV_per_atom": 23, "magnetic_order": "none"}, "notes_on_the_results": {"notes": ["The density has maxima away from the nuclei, whose 4.58 electrons per formula unit belong to no atom.", "The basins leave out 15% of the cell, where the density is under 0.001 electrons per bohr³ or belongs to no atom."]}, "run_times": {"this_property": ["Our DFT code, r²SCAN single point with Bader charges (13 atoms, 375 k-points): 37 s on 16 vCPUs (AMD EPYC)."]}}